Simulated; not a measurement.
{"formula": "Y2MnF8", "space_group": "C2/m", "property": "refractive index and optical absorption", "method": {"name": "r²SCAN+U by independent particles, moved to HSE06's gap, without excitons, local fields, phonons or spin–orbit coupling", "program": "dft", "known_error": "We have no test on magnets, and in our tests on 54 other crystals with direct gaps over 1.2 eV, it missed the refractive index measured below the gap by 3% on average."}, "notes": ["In a magnet one shift for all transitions is crude, and those within an ion's own shell, which colour many such crystals, are missing.", "The onsets share the error of HSE06's gap. We have no test on such salts of divalent manganese, and in our tests on ten ionic halides without moments, to which it gave 4 to 6 eV, HSE06 was 1.1 to 2.6 eV narrower than the measured band gap.", "The remaining notes are on the crystal's structure and ground state.", "In our tests on five chlorides and bromides, the gap in r²SCAN with a U was up to 1.5 eV too narrow. We have tested no fluoride, whose gap may be several eV too narrow.", "r²SCAN+U can choose the wrong magnetic order, or give one to a crystal that really has none."], "values": {"refractive_index_at_long_wavelengths": 1.57, "electronic_permittivity": 2.48, "refractive_index_at_589_nm": 1.58, "refractive_index_at_589_nm_by_polarisation": {"at 40° from a": 1.56, "at 20° from c": 1.59, "along b": 1.6}, "birefringence_at_long_wavelengths": 0.034, "birefringence_at_589_nm": 0.035, "abbe_number": 89, "onset_of_direct_absorption_at_1_per_μm_eV": 7.41, "onset_above_band_gap_eV": 0.27, "onset_of_direct_absorption_at_10_per_μm_eV": 9.3, "direct_absorption_at_589_nm_per_μm": 0, "efficiency_of_an_ideal_solar_cell_0.5_μm_thick_by_direct_absorption_percent": 0.0}, "structure": {"cell": {"a": 14.352, "b": 3.612, "c": 5.321, "beta": 109.79}, "sites": [["Y", "4i", 0.3262, 0, 0.317], ["Mn", "2a", 0, 0, 0], ["F", "4i", 0.0936, 0, 0.4305], ["F", "4i", 0.1773, 0, 0.9619], ["F", "4i", 0.2813, 0, 0.676], ["F", "4i", 0.4596, 0, 0.1814]], "relaxed_in": "r²SCAN+U (U = 1.7 eV on Mn)", "starting_structure": "a calculated one from the Alexandria database"}, "ground_state": {"method": "r²SCAN+U", "program": "dft", "energy_above_hull_meV_per_atom": 47, "magnetic_order": "antiferromagnetic"}, "notes_on_the_results": {"notes": ["Every transition is moved up by 1.16 eV, which makes the least direct gap 7.17 eV, as in HSE06. The band gap in HSE06 is 7.14 eV, and without phonons nothing is absorbed between the two.", "The transition across r²SCAN+U's least direct gap is forbidden or nearly so: its Kane energy 2|p|²/m is under 0.01 eV. The first transition at that point whose mean Kane energy is 1 eV or more lies 1.66 eV higher.", "Some polarisation reaches 1 per μm at 7.38 eV, and each has done so by 8.04 eV. But they don't all reach it at once until 8.37 eV.", "Up to 14 eV, the mean ε₂, smoothed by 0.1 eV, has a peak of 4.1 at 12.7 eV."]}, "run_times": {"this_property": ["HSE06 single point with band energies (22 atoms, 3×3×3 k-mesh, bands at 9 k-points, spin-polarised): 44 s on 16 vCPUs (AMD EPYC).", "r²SCAN+U single point with independent-particle optics (22 atoms, 192 k-points, 187 bands, k·p interpolation between the k-points, spin-polarised): 2.4 min on 16 vCPUs (AMD EPYC).", "r²SCAN+U single point with independent-particle optics (22 atoms, 192 k-points, 1 k-point for the optics, 72 empty bands, spin-polarised): 56 s on 16 vCPUs (AMD EPYC).", "Together these used 65 vCPU-minutes."]}}